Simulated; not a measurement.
{"formula": "Sr2HoMoO6", "space_group": "P2_1/c", "property": "refractive index and optical absorption", "method": {"name": "r²SCAN+U by independent particles, moved to HSE06's gap, without excitons, local fields, phonons or spin–orbit coupling", "program": "our DFT code", "known_error": "We have no test on magnets or with 4f electrons held in the core, and in our tests on 54 other crystals with direct gaps over 1.2 eV, it missed the refractive index measured below the gap by 3% on average."}, "notes": ["In a magnet one shift for all transitions is crude, and those within an ion's own shell, which colour many such crystals, are missing. The 4f electrons of Ho are held in the core, so every transition from or to them is missing, and the real crystal can absorb light below these onsets.", "The onsets share the error of HSE06's gap. In our one test on a magnet of a 4d or 5d metal HSE06's gap was about 2 eV wider than the measured one, and in 44 magnetic insulators of 3d metals it missed by 0.7 eV on average.", "Coordinates of k are in the reciprocal axes of the conventional cell.", "The remaining notes are on the crystal's structure and ground state.", "Ho is calculated as trivalent, with its 4f electrons held in the core, so their moment and levels are left out. Its PAW file is pslibrary's, regenerated with an added f projector that was set by agreement with VASP.", "The gap in r²SCAN+U may be too narrow, but a U on Mo or W can also open a gap in a crystal that is really a metal.", "r²SCAN+U can choose the wrong magnetic order, or give one to a crystal that really has none.", "A U can give moments to a compound with one d electron that really has none, as it does the metal SrVO₃, and VO₂, whose ions really pair."], "caution": "Some of these results are doubtful; see the notes after them.", "structure": {"cell": {"a": 5.764, "b": 5.803, "c": 10.098, "beta": 125.07}, "sites": [["Sr", "4e", 0.2524, 0.0351, 0.7476], ["Ho", "2a", 0, 0, 0], ["Mo", "2d", 0.5, 0, 0.5], ["O", "4e", 0.1906, 0.0194, 0.262], ["O", "4e", 0.2578, 0.6962, 0.0379], ["O", "4e", 0.3502, 0.2297, 0.0373]], "relaxed_in": "r²SCAN+U (U = 2.7 eV on Mo)", "starting_structure": "a calculated one from the Open Quantum Materials Database"}, "values": {"refractive_index_at_long_wavelengths": 2.2, "electronic_permittivity": 4.83, "refractive_index_at_589_nm": 1.72, "refractive_index_at_589_nm_by_polarisation": {"nearly perpendicular to the ab plane": 1.45, "at 9° from a": 1.8, "along b": 1.89}, "birefringence_at_long_wavelengths": 0.043, "birefringence_at_589_nm": 0.44, "abbe_number": null, "onset_of_direct_absorption_at_1_per_μm_eV": 1.75, "onset_above_band_gap_eV": 0.4, "onset_of_direct_absorption_at_10_per_μm_eV": 1.86, "direct_absorption_at_589_nm_per_μm": 6.0, "efficiency_of_an_ideal_solar_cell_0.5_μm_thick_by_direct_absorption_percent": 14.5}, "ground_state": {"method": "r²SCAN+U", "program": "our DFT code", "energy_above_hull_meV_per_atom": 0, "magnetic_order_without_4f_moments": "ferromagnetic"}, "notes_on_the_results": {"notes": ["Every transition is moved up by 0.33 eV, which makes the least direct gap 1.47 eV, as in HSE06. The band gap in HSE06 is 1.35 eV, and without phonons nothing is absorbed between the two.", "The transition across r²SCAN+U's least direct gap, at a point near k = (0.02, 0, −0.43), is weak: its Kane energy 2|p|²/m is 0.04 eV, as a mean over polarisations. That is summed over the 2 transitions within about 0.03 eV of the lowest. The first transition at that point whose mean Kane energy is 1 eV or more lies 2.19 eV higher.", "The polarisations' onsets lie close together: their spread, from where one reaches 1 per μm to where all do, is 0.02 eV.", "Up to 8 eV, the mean ε₂, smoothed, has peaks of 3.1 at 1.9 eV and 4.0 at 4.4 eV.", "Light of 589 nm lies above the direct gap, so the index there is the real part of a complex one, which we haven't tested and which can change fast with the wavelength. The mean index doesn't rise from 656 nm to 486, where it is 2.80 and 2.13, so it has no Abbe number.", "Sunlight (AM1.5G) offers 34.8 mA/cm² above the band gap of 1.35 eV, of which a film 500 nm thick on a mirror, with no reflection at its front, absorbs 15.3 by direct transitions. With only the radiative loss of a perfect absorber with that gap, a film's efficiency would be 14.5%.", "HSE06 can hold up moments and open a false gap in a compound of a 4d or 5d metal that is really a metal, as many ruthenates and molybdates are."]}, "run_times": {"this_property": ["Our DFT code, HSE06 single point with band energies, 2 runs (20 atoms, 24 k-points, bands at 6 k-points, spin-polarised): 4.9 to 5.2 min each on 16 vCPUs (AMD EPYC).", "Our DFT code, PBEsol+U single point, 2 runs (20 atoms, 8 k-points, spin-polarised): 8 to 13 s each on 4 vCPUs (AMD EPYC).", "Our DFT code, PBEsol+U search for the lowest filling of the orbitals (20 atoms, 8 k-points, spin-polarised, light settings): 1.8 min on 4 vCPUs (AMD EPYC).", "Our DFT code, r²SCAN+U single point with independent-particle optics, 2 runs (20 atoms, 192 k-points, spin-polarised): 58 s (1 k-point for the optics, 66 empty bands) and 18 min (100 empty bands) on 16 vCPUs (AMD EPYC).", "Together these used 7.8 vCPU-hours."]}}